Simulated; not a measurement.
{"formula": "Zr5Ru4Zn", "space_group": "P4/mmm", "property": "relaxed structure and formation energy", "method": {"name": "r²SCAN", "program": "dft", "known_error": "On alloys and other crystals with few anions or none in our tests, it missed measured formation enthalpies by 0.05 eV per atom and volumes by 1.5% on average. Its competing phases and elements may have used any of our builds. Put on one zero, their energies agreed within 0.13 meV per atom in nine of ten, but about one magnetic run in fifty ended in another state."}, "notes": ["A learned potential took the relaxation's first steps, and DFT finished it. No distortion of lower symmetry was looked for, except any that an order of spins or orbitals brings, so the crystal may be unstable against one.", "The hull is built from a list of measured and predicted phases of these elements, in the same method. Most of those were relaxed by a learned potential and then loosely by DFT, which in a few left the potential's cell as it was.", "In our tests the cohesive energies of 22 transition metals missed by 0.4 eV per atom on average, and a compound carries its elements' errors in proportion.", "The states at the Fermi level are averaged over about 0.1 eV.", "A label such as Zr1 counts that element's sites, in the structure's order.", "The formation energy is relative to ω-Zr (lower in r²SCAN than its usual form), hcp Ru and hcp Zn.", "Our list of phases has no other structure of this formula, so none was compared."], "values": {"formation_energy_eV_per_atom": -0.633, "energy_above_hull_meV_per_atom": 7, "cohesive_energy_eV_per_atom": 6.14, "band_gap_eV": 0.0, "states_at_fermi_level_per_eV_per_atom": 0.19, "unenhanced_sommerfeld_coefficient_mJ_per_K2_per_mol_of_atoms": 0.44, "density_g_per_cm3": 8.78, "volume_Å3_per_atom": 17.51, "magnetic_order": "none", "dimensions_of_bonding": 3, "is_polar": false, "nearest_neighbours_Å": {"Zr–Ru": 2.82, "Zr–Zn": 2.87}, "neighbours": {"Zr1": "8 Ru at 2.83 Å and 6 Zr (2 at 3.26 and 4 at 3.27 Å)", "Zr2": "8 Ru at 2.83 Å and 6 Zr (1 at 3.24, 1 at 3.26 and 4 at 3.27 Å)", "Zr3": "4 Ru at 2.82 Å, 4 Zn at 2.87 Å and 6 Zr (1 at 3.24, 4 at 3.27 and 1 at 3.40 Å)", "Ru1": "8 Zr at 2.83 Å and 6 Ru (1 at 3.25, 1 at 3.26 and 4 at 3.27 Å)", "Ru2": "8 Zr (4 at 2.82 and 4 at 2.83 Å), 5 Ru (1 at 3.26 and 4 at 3.27 Å) and 1 Zn at 3.32 Å", "Zn": "8 Zr at 2.87 Å, 4 Zn at 3.27 Å and 2 Ru at 3.32 Å"}, "lowest_mixture_of_other_formulas": [{"formula": "ZrRu", "space_group": "Pm-3m", "share_of_atoms": 0.8, "formation_energy_eV_per_atom": -0.72, "structure_is_from": "the Materials Project"}, {"formula": "ZrZn", "space_group": "Pm-3m", "share_of_atoms": 0.2, "formation_energy_eV_per_atom": -0.322, "structure_is_from": "the Materials Project"}], "energy_above_that_mixture_meV_per_atom": 7}, "structure": {"cell": {"a": 3.267, "c": 16.408}, "sites": [["Zr", "1a", 0, 0, 0], ["Zr", "2g", 0, 0, 0.1985], ["Zr", "2g", 0, 0, 0.3963], ["Ru", "2h", 0.5, 0.5, 0.0991], ["Ru", "2h", 0.5, 0.5, 0.2977], ["Zn", "1d", 0.5, 0.5, 0.5]], "relaxed_in": "r²SCAN", "before_relaxation": {"source": "a calculated one from the Alexandria database", "space_group": "P4/mmm", "cell": {"a": 3.283, "c": 16.524}, "sites": [["Zr", "1a", 0, 0, 0], ["Zr", "2g", 0, 0, 0.1986], ["Zr", "2g", 0, 0, 0.396], ["Ru", "2h", 0.5, 0.5, 0.0991], ["Ru", "2h", 0.5, 0.5, 0.2979], ["Zn", "1d", 0.5, 0.5, 0.5]]}}, "notes_on_the_results": {"notes": ["No lower state came from starting with parallel spins.", "Its electrons could fill whole bands, but these overlap the next by at least 0.92 eV."]}, "run_times": {"relaxation_and_ground_state": ["The learned potential PET-MAD, first guess at the structure, which DFT may not use (10 atoms): 13 s on 4 vCPUs (AMD EPYC).", "r²SCAN single point, 5 runs (10 atoms): from 9 s (256 k-points, light settings) to 17 s (484 k-points) on 4 vCPUs (AMD EPYC), summing to 72 s.", "r²SCAN relaxation, 2 runs (10 atoms): 10 s (256 k-points, 5 steps) and 14 s (484 k-points, 4 steps) on 16 vCPUs (AMD EPYC).", "r²SCAN single point with band energies (10 atoms, 288 k-points, bands at 141 k-points): 9 s on 16 vCPUs (AMD EPYC).", "Together these used 14 vCPU-minutes."]}}